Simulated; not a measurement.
{"formula": "Ba2Pd6GaSi", "space_group": "C2/m", "property": "optical response and colour of a metal", "method": {"name": "r²SCAN", "program": "dft", "known_error": "In our tests on 21 metals, its reflectance near 633 nm missed the measured one by 4 percentage points in the median, but by 19 to 28 in copper, TiN and AuAl₂, and in an earlier test by 38 in VN."}, "notes": ["The spectrum is that of independent particles, without local fields or spin–orbit coupling. The free electrons' damping isn't calculated, but taken as 0.1 eV. The transitions between bands are smeared by 0.1 eV, and their lifetimes, which would smooth peaks and dips, are left out.", "A reflectance is a flat surface's at normal incidence, and the colour is that of its mirror reflection in daylight. They and ε are means over polarisations. The film is free-standing and has that mean ε, and the sunlight is AM1.5G. The sphere is far smaller than the wavelength, and a value for a range is a mean over photon energy.", "The lowest plasmon is taken as the first energy at which ε₁ rises through zero with an ε₂ under 2, or under 5 if that zero is sharp."], "values": {"unscreened_plasma_energy_of_free_electrons_eV": 3.02, "least_unscreened_plasma_energy_over_polarisations_eV": 2.68, "polarisation_of_plasmon_and_onset": "in the direction in which the crystal conducts best", "lowest_plasmon_eV": null, "interband_onset_eV": null, "reflectance_percent": {"450 nm": 53, "550 nm": 51, "633 nm": 48, "650 nm": 49}, "permittivity_at_633_nm": {"ε1": 3.4, "ε2": 17}, "interband_ε2": {"0.5 eV": 44, "0.75 eV": 30, "1 eV": 19, "1.25 eV": 17, "1.5 eV": 18, "2 eV": 17, "3 eV": 10, "5 eV": 4.5}, "colour_CIELAB": {"L*": 77, "a*": -2, "b*": -3, "C*": 3}, "sunlight_absorbed_by_an_opaque_piece_percent": 48, "daylight_through_a_10_nm_film_percent": 25, "width_of_hyperbolic_range_eV": 0.0, "absorption_of_a_small_sphere_in_water_um2_per_um3": {"400 to 700 nm": 18, "700 to 1350 nm": 6.7}, "mean_interband_ε2_from_800_to_2500_nm": 24}, "structure": {"cell": {"a": 11.976, "b": 5.813, "c": 7.878, "beta": 128.65}, "sites": [["Ba", "4i", 0.2601, 0, 0.8148], ["Pd", "4i", 0.251, 0, 0.3618], ["Pd", "8j", 0.0326, 0.242, 0.2985], ["Ga", "2a", 0, 0, 0], ["Si", "2d", 0, 0.5, 0.5]], "relaxed_in": "r²SCAN", "starting_structure": "a calculated one from the Alexandria database"}, "ground_state": {"method": "r²SCAN", "program": "dft", "energy_above_hull_meV_per_atom": 23, "magnetic_order": "none"}, "notes_on_the_results": {"notes": ["The free electrons' plasma energy is 3.02 eV (3.3 at 3° from a, 3.0 along b and 2.7 nearly perpendicular to the ab plane). The plasmon is given for light polarised in the direction in which the crystal conducts best. That polarisation's ε₁ first rises through zero at 1.22 eV, but with an ε₂ of 17 that is too damped to count as a plasmon. That polarisation has no plasmon up to 24 eV.", "For light polarised in the direction in which the crystal conducts best, the ε₂ of the transitions between bands is already over 1 at 0.3 eV, the lowest energy that is looked at, so no onset is given.", "At 633 nm, by axis, ε is −0.17 + 16i at 23° from c, 3.9 + 17i along b and 6.6 + 18i at 61° from a. Depending on the polarisation, the reflectance runs from 47 to 50%, a contrast of 3 points.", "The absorption of a small sphere of it in water has no strong, clear peak between 0.5 and 5 eV, but rises to 79 μm² per μm³ by 5 eV. The sphere's plasmon needs ε₁ near −3.5 and a small ε₂.", "From 4.91 eV to 6.34 eV, ε₁ is negative for one polarisation and positive for another, and that is the widest of several such stretches. But to count as hyperbolic it has to be larger in size than ε₂ in both, and no such range is 0.05 eV wide. Within that stretch it comes nearest at 5.88 eV, where ε is −0.53 + 4.1i at 10° from c and 0.65 + 3.1i along b."]}, "run_times": {"this_property": ["r²SCAN single point with independent-particle optics (10 atoms, 288 k-points, 144-point k-mesh for the optics, 175 bands, k·p interpolation between the k-points): 61 s on 16 vCPUs (AMD EPYC)."]}}